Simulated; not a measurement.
{"formula": "LiH4IO6·H2O", "space_group": "P-1", "property": "electronic permittivity and Born charges", "method": {"name": "HSE06 perturbation theory, with the ions held, on the structure from r²SCAN+rVV10", "program": "dft", "known_error": "In our tests of HSE06 on 19 crystals without moments, the electronic permittivity was typically 2% from the measured one, and at worst 35% too low, but no tested crystal was molecular or hydrogen-bonded."}, "notes": ["The indices and the reflectance, at normal incidence, hold well below the gap and above the vibrations, and the polarisability is by Clausius and Mossotti's relation. A single permittivity is a mean over directions, and the single index and the reflectance follow from the mean electronic permittivity. The principal indices are listed lowest first, and the birefringence is their spread.", "Tensors have x along a and y in the plane of a and b, and a Born tensor is that of the atom at its site's listed position, with a row for each direction of the field. An element's sites are numbered in the structure's order.", "The structure's stability wasn't tested in HSE06.", "The values leave out spin–orbit coupling.", "The remaining notes are on the crystal's structure and ground state.", "The gap in r²SCAN+rVV10 is typically 20 to 30% too narrow, by our tests."], "values": {"electronic_permittivity": 2.67, "refractive_index": 1.64, "principal_refractive_indices": [1.604, 1.616, 1.684], "birefringence": 0.081, "reflectance_below_the_gap": 0.058, "electronic_polarisability_Å3_per_formula_unit": 11.2, "electronic_permittivity_tensor": [[2.65, -0.03, -0.11], [-0.03, 2.64, 0.06], [-0.11, 0.06, 2.73]], "born_charges_e": [{"site": "Li", "mean": 1.11, "tensor": [[0.95, 0.08, 0.09], [0.08, 1.04, -0.01], [0.09, -0.04, 1.35]]}, {"site": "H1", "mean": 0.74, "tensor": [[0.25, 0.2, 0.29], [0.08, 0.89, 0.69], [0.08, 0.66, 1.07]]}, {"site": "H2", "mean": 0.52, "tensor": [[0.45, 0.15, -0.2], [0.1, 0.43, -0.13], [-0.1, -0.13, 0.67]]}, {"site": "H3", "mean": 0.69, "tensor": [[0.77, -0.24, -0.33], [-0.23, 0.5, 0.23], [-0.47, 0.31, 0.8]]}, {"site": "H4", "mean": 0.64, "tensor": [[1.16, -0.61, -0.34], [-0.17, 0.41, 0.02], [-0.08, 0.04, 0.35]]}, {"site": "H5", "mean": 0.71, "tensor": [[0.63, -0.39, -0.34], [-0.49, 1.07, 0.63], [-0.1, 0.17, 0.43]]}, {"site": "H6", "mean": 0.75, "tensor": [[0.77, 0.33, -0.45], [0.5, 0.53, -0.48], [-0.73, -0.41, 0.97]]}, {"site": "I", "mean": 4.81, "tensor": [[4.93, 0.2, 0.14], [0.04, 4.9, -0.33], [0.19, -0.18, 4.59]]}, {"site": "O1", "mean": -1.57, "tensor": [[-1.94, -0.25, -0.2], [-0.33, -1.29, -0.42], [-0.08, -0.4, -1.49]]}, {"site": "O2", "mean": -1.09, "tensor": [[-1.06, -0.02, 0.21], [0.02, -0.99, -0.04], [0.25, -0.09, -1.21]]}, {"site": "O3", "mean": -1.35, "tensor": [[-2.02, 0.01, 0.09], [-0.14, -0.97, -0.13], [-0.05, -0.1, -1.08]]}, {"site": "O4", "mean": -1.42, "tensor": [[-1.13, 0.45, 0.15], [0.47, -1.9, -0.08], [0.02, 0.14, -1.21]]}, {"site": "O5", "mean": -1.42, "tensor": [[-1.27, 0.1, 0.28], [0.08, -1.2, -0.19], [0.17, -0.17, -1.78]]}, {"site": "O6", "mean": -1.6, "tensor": [[-1.33, -0.15, 0.28], [-0.15, -1.46, -0.19], [0.43, -0.26, -2.03]]}, {"site": "O7", "mean": -1.53, "tensor": [[-1.17, 0.15, 0.32], [0.15, -1.97, 0.42], [0.39, 0.44, -1.43]]}]}, "structure": {"cell": {"a": 5.538, "b": 5.683, "c": 9.536, "alpha": 101.06, "beta": 95.65, "gamma": 114.56}, "sites": [["Li", "2i", 0.2512, 0.2321, 0.0107], ["H", "2i", 0.139, 0.9168, 0.4171], ["H", "2i", 0.1777, 0.8604, 0.1464], ["H", "2i", 0.2164, 0.7633, -0.0109], ["H", "2i", 0.2014, 0.5445, 0.2832], ["H", "2i", 0.3136, 0.9514, 0.7348], ["H", "2i", 0.4466, 0.704, 0.5609], ["I", "2i", 0.3314, 0.3879, 0.7143], ["O", "2i", 0.0611, 0.7693, 0.3251], ["O", "2i", 0.1484, 0.8754, 0.0473], ["O", "2i", 0.2786, 0.428, 0.2372], ["O", "2i", 0.3229, 0.1099, 0.8043], ["O", "2i", 0.3356, 0.5634, 0.8934], ["O", "2i", 0.335, 0.1959, 0.5393], ["O", "2i", 0.3259, 0.6719, 0.6344]], "relaxed_in": "r²SCAN+rVV10", "starting_structure": "a measured one from the Crystallography Open Database"}, "ground_state": {"method": "r²SCAN+rVV10", "program": "dft", "energy_above_hull_meV_per_atom": 20, "magnetic_order": "none"}, "run_times": {"this_property": ["HSE06 single point (30 atoms, 18 k-points): 9 s on 16 vCPUs (AMD EPYC).", "HSE06 DFPT permittivity and Born charges with their ground state (30 atoms, 18 k-points, further k-points of its own for the field's response): 3.1 min on 16 vCPUs (Intel Xeon).", "Together these used 51 vCPU-minutes."]}}